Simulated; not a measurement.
{"formula": "Ta2WGa2", "space_group": "P4/mbm", "property": "Bader charges", "method": {"name": "r²SCAN, with Bader's analysis of the density", "program": "our DFT code", "known_error": "In our tests on over 100 crystals, our DFT code's and VASP's mean charges of an element differed by 0.01 e in the median, and by about 0.3 e at most, in perchlorates, where our DFT code's match a calculation with all the electrons."}, "notes": ["A Bader charge is not an oxidation state: in a salt it's usually smaller, and in an alloy it also counts how the atoms share the space.", "Our own script averages the atoms' charges, and gives any maximum of the density on a bond between two like atoms of a non-metal or metalloid to those atoms.", "Electrons between the atoms, as in an electride, count as an atom's unless the density has a maximum there.", "The values leave out spin–orbit coupling."], "structure": {"cell": {"a": 6.723, "c": 3.517}, "sites": [["Ta", "4g", 0.1747, 0.6747, 0], ["W", "2b", 0, 0, 0.5], ["Ga", "4h", 0.3726, 0.8726, 0.5]], "relaxed_in": "r²SCAN", "starting_structure": "a calculated one from the Alexandria database"}, "values": {"mean_charges_e": {"Ta": 1.0, "W": -0.22, "Ga": -0.89}, "mean_basin_volumes_Å3": {"Ta": 15.0, "W": 19.3, "Ga": 15.1}}, "ground_state": {"method": "r²SCAN", "program": "our DFT code", "energy_above_hull_meV_per_atom": 42, "magnetic_order": "none"}, "run_times": {"this_property": ["Our DFT code, r²SCAN single point with Bader charges (10 atoms, 576 k-points): 43 s on 4 vCPUs (AMD EPYC)."]}}